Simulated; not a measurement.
{"formula": "Cs3Sb2Br6Cl3", "space_group": "P-3m1", "property": "spin–orbit splittings at the band edges", "method": {"name": "r²SCAN with spin–orbit coupling", "program": "dft", "known_error": "In our tests on 11 semiconductors with no atom heavier than tellurium, r²SCAN's split-off energies were typically 5% under the measured ones (in Carrier and Wei, arXiv:cond-mat/0403409), while its gaps are usually too narrow, and its spin splittings have had only one test against measurement (Sakano et al., arXiv:1205.3005)."}, "notes": ["The bands, and so the gap, were made self-consistent with spin–orbit coupling, with no atom moved.", "The crystal has an inversion, which with time reversal keeps every level twofold, so no band's spins are split.", "The remaining notes are on the crystal's structure and ground state.", "The gap of a halide in r²SCAN+rVV10 is typically 25 to 35% too narrow, by our tests."], "structure": {"cell": {"a": 7.717, "c": 9.439}, "sites": [["Cs", "1a", 0, 0, 0], ["Cs", "2d", "1/3", "2/3", 0.3235], ["Sb", "2d", "1/3", "2/3", 0.8195], ["Br", "6i", 0.1668, 0.8332, 0.6648], ["Cl", "3e", 0.5, 0, 0]], "relaxed_in": "r²SCAN+rVV10", "starting_structure": "a calculated one, made by putting other elements into a structure from the Materials Project or the Crystallography Open Database and relaxing it with the learned potential PET-OMat"}, "values": {"r²SCAN_gap_without_the_coupling_eV": 2.17, "r²SCAN_gap_with_the_coupling_eV": 2.07, "valence_top_at": "Γ", "conduction_bottom_at": "A", "valence_spin_splitting_meV": 0, "valence_spin_splitting_coefficient_α_eV_Å": 0, "conduction_spin_splitting_meV": 0, "conduction_spin_splitting_coefficient_α_eV_Å": 0}, "ground_state": {"method": "r²SCAN+rVV10", "program": "dft", "energy_above_hull_meV_per_atom": 0, "magnetic_order": "none"}, "notes_on_the_results": {"notes": ["Without the coupling, the conduction edge at Γ has three levels within 706 meV. With it, the second pair of levels there lies 703 meV higher than the first, and the third 932 meV higher. The closest fit to one threefold level has a split-off energy of 458 meV. That doesn't count as a value, since levels so far apart may be unrelated, and fit by chance.", "Without the coupling, the valence edge isn't a threefold level that lies clear of the other bands, so it gets no split-off energy.", "The remaining notes are on the crystal's structure and ground state.", "The crystal's relaxation began in space group P321 with 14 atoms in the primitive cell, and ended within 0.03 Å of the higher symmetry of space group P-3m1."]}, "run_times": {"this_property": ["r²SCAN single point, 2 runs (14 atoms): 11 s (18 k-points) and 23 s (100 k-points) on 4 vCPUs.", "r²SCAN single point with band energies (14 atoms, 18 k-points, bands at 44 k-points): 10 s on 16 vCPUs (AMD EPYC).", "r²SCAN single point with band energies, 2 runs (14 atoms, 18 k-points): 45 s (bands at 15 k-points) and 46 s (bands at 12 k-points) on 4 vCPUs (Intel Xeon).", "r²SCAN+SOC single point with band energies (14 atoms, 18 k-points, with a search for the band edges over many further k-points): 15 s on 16 vCPUs (AMD EPYC).", "Together these used 15 vCPU-minutes."]}}